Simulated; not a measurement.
{"formula": "MgPt6Zn", "space_group": "P4/mmm", "property": "relaxed structure and formation energy", "method": {"name": "r²SCAN", "program": "our DFT code", "known_error": "On alloys and other crystals with few anions or none in our tests, it missed measured formation enthalpies by 0.05 eV per atom and volumes by 1.5% on average. Its competing phases and elements may have used any of our builds. Put on one zero, their energies agreed within 0.13 meV per atom in nine of ten, but about one magnetic run in fifty ended in another state."}, "notes": ["A learned potential took the relaxation's first steps, and DFT finished it. No distortion of lower symmetry was looked for, except any that an order of spins or orbitals brings, so the crystal may be unstable against one.", "The values with spin–orbit coupling rest on a further run, with no atom moved. All the others leave it out. In our tests on six compounds, our DFT code and VASP differed by 0.01 eV per atom on average in the coupling's effect on the formation energy.", "The hull is built from a list of measured and predicted phases of these elements, in the same method. Most of those were relaxed by a learned potential and then loosely by DFT, which in a few left the potential's cell as it was.", "In our tests the cohesive energies of 22 transition metals missed by 0.4 eV per atom on average, and a compound carries its elements' errors in proportion.", "The states at the Fermi level are averaged over about 0.1 eV.", "A label such as Pt1 counts that element's sites, in the structure's order.", "The formation energy is relative to hcp Mg, fcc Pt and hcp Zn.", "Our list of phases has no other structure of this formula, so none was compared."], "values": {"formation_energy_eV_per_atom": -0.497, "energy_above_hull_meV_per_atom": 0, "cohesive_energy_eV_per_atom": 5.16, "band_gap_eV": 0.0, "states_at_fermi_level_per_eV_per_atom": 0.93, "unenhanced_sommerfeld_coefficient_mJ_per_K2_per_mol_of_atoms": 2.2, "density_g_per_cm3": 17.48, "volume_Å3_per_atom": 14.96, "magnetic_order": "none", "formation_energy_with_spin_orbit_eV_per_atom": -0.467, "band_gap_with_spin_orbit_eV": 0.0, "states_at_fermi_level_with_spin_orbit_per_eV_per_atom": 0.96, "dimensions_of_bonding": 3, "is_polar": false, "nearest_neighbours_Å": {"Pt–Pt": 2.75, "Pt–Zn": 2.75, "Mg–Pt": 2.76}, "neighbours": {"Mg": "12 Pt (4 at 2.76 and 8 at 2.78 Å) [cuboctahedron]", "Pt1": "4 Mg at 2.76 Å and 8 Pt at 2.78 Å [cuboctahedron]", "Pt2": "8 Pt at 2.75 Å and 4 Zn at 2.76 Å [cuboctahedron]", "Pt3": "8 Pt (2 at 2.75, 4 at 2.76 and 2 at 2.78 Å), 2 Zn at 2.75 Å and 2 Mg at 2.78 Å [cuboctahedron]", "Zn": "12 Pt (8 at 2.75 and 4 at 2.76 Å) [cuboctahedron]"}, "shortest_distances_of_other_pairs_Å": {"Mg–Mg": 3.91, "Zn–Zn": 3.91, "Mg–Zn": 3.92}, "lowest_mixture_of_other_formulas": [{"formula": "MgPt9Zn2", "space_group": "P4/mmm", "share_of_atoms": 0.5, "formation_energy_eV_per_atom": -0.452, "structure_is_from": "Alexandria"}, {"formula": "Mg2Pt9Zn", "space_group": "P4/mmm", "share_of_atoms": 0.5, "formation_energy_eV_per_atom": -0.539, "structure_is_from": "Alexandria"}], "energy_above_that_mixture_meV_per_atom": -1}, "structure": {"cell": {"a": 3.91, "c": 7.831}, "sites": [["Mg", "1a", 0, 0, 0], ["Pt", "1c", 0.5, 0.5, 0], ["Pt", "1d", 0.5, 0.5, 0.5], ["Pt", "4i", 0, 0.5, 0.2531], ["Zn", "1b", 0, 0, 0.5]], "relaxed_in": "r²SCAN", "before_relaxation": {"source": "a calculated one from the Alexandria database", "space_group": "P4/mmm", "cell": {"a": 3.948, "c": 7.885}, "sites": [["Mg", "1a", 0, 0, 0], ["Pt", "1c", 0.5, 0.5, 0], ["Pt", "1d", 0.5, 0.5, 0.5], ["Pt", "4i", 0, 0.5, 0.253], ["Zn", "1b", 0, 0, 0.5]]}}, "notes_on_the_results": {"notes": ["The relaxed crystal is itself among the listed phases, one from Alexandria.", "No lower state came from starting with parallel or opposed spins."]}, "run_times": {"relaxation_and_ground_state": ["The learned potential PET-MAD, first guess at the structure, which DFT may not use (8 atoms): 9 s on 4 vCPUs (AMD EPYC).", "Our DFT code, r²SCAN single point, 11 runs (8 atoms): from 6 s to 18 s (both of those: 294 k-points, spin-polarised, light settings) on 4 vCPUs (AMD EPYC), summing to 2.2 min.", "Our DFT code, r²SCAN relaxation (8 atoms, 294 k-points, 4 steps): 13 s on 4 vCPUs (AMD EPYC).", "Our DFT code, r²SCAN relaxation (8 atoms, 810 k-points, 4 steps): 10 s on 16 vCPUs (AMD EPYC).", "Our DFT code, r²SCAN single point with band energies (8 atoms, 384 k-points, bands at 186 k-points): 19 s on 4 vCPUs (AMD EPYC).", "Our DFT code, r²SCAN single point with density of states (8 atoms, 144 k-points, 1,152-point k-mesh for the density of states): 10 s on 4 vCPUs (AMD EPYC).", "Our DFT code, r²SCAN+SOC single point with density of states (8 atoms, 144 k-points, 1,152-point k-mesh for the density of states): 17 s on 16 vCPUs (AMD EPYC).", "Together these used 19 vCPU-minutes."]}}